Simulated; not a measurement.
{"formula": "Ga2Te5", "space_group": "Cc", "property": "effective masses", "method": {"name": "r²SCAN+rVV10 without spin–orbit coupling or phonons, as the bare bands' conductivity masses, averaged over each edge's carriers at 300 K", "program": "The DFT code and BoltzTraP2 26.3.1", "known_error": "In our tests against HSE06 with spin–orbit coupling, r²SCAN's mean masses were 8% off for the electrons of 12 semiconductors and 13% off for the holes of nine, which were mostly too light."}, "notes": ["The layers lie in the ab plane.", "A carrier's mass is the harmonic mean over directions.", "The distance to the next band is the least at one k-point, among the states within 0.1 eV of the edge.", "Spin–orbit coupling on its heavy atoms can change the masses markedly.", "Coordinates of k are in the reciprocal axes of the conventional cell.", "The remaining notes are on the crystal's structure and ground state.", "Without spin–orbit coupling, a narrow gap in r²SCAN+rVV10 of a compound of Sb, Te, Hg or Tl can be too wide as well as too narrow."], "caution": "The crystal's structure or ground state is in some doubt; see the notes after the results.", "values": {"electron_mass_mₑ": 0.39, "electron_masses_by_direction_mₑ": {"along a": 0.16, "along b": 1.1, "along c": 1.3}, "electron_mass_within_layers_mₑ": 0.29, "electron_density_of_states_mass_mₑ": 0.86, "effective_density_of_conduction_states_at_300_K_per_cm3": 2e+19, "conduction_bottom_at": "zone-boundary point k = (0, 1, 0)", "distance_to_the_next_conduction_band_eV": 0.0, "hole_mass_mₑ": 0.48, "hole_masses_by_direction_mₑ": {"at 8° from the normal to the bc plane": 0.23, "at 8° from c": 0.61, "along b": 3.4}, "hole_mass_within_layers_mₑ": 0.44, "hole_density_of_states_mass_mₑ": 2.7, "effective_density_of_valence_states_at_300_K_per_cm3": 1.1e+20, "valence_top_at": "near k = (0.17, 0, 0.29)", "distance_to_the_next_valence_band_eV": 0.0}, "structure": {"cell": {"a": 4.163, "b": 16.073, "c": 13.542, "beta": 90.15}, "sites": [["Ga", "4a", 0, 0.0042, 0], ["Ga", "4a", 0.0011, 0.3869, 0.6572], ["Te", "4a", 0.0011, 0.3083, 0.0809], ["Te", "4a", 0.001, 0.2391, 0.731], ["Te", "4a", 0.0014, 0.0139, 0.1981], ["Te", "4a", 0.4987, 0.3558, 0.9294], ["Te", "4a", 0.4996, 0.1031, 0.9584]], "relaxed_in": "r²SCAN+rVV10", "starting_structure": "a calculated one from the Open Quantum Materials Database"}, "ground_state": {"method": "r²SCAN+rVV10", "program": "dft", "energy_above_hull_meV_per_atom": 8, "magnetic_order": "none"}, "notes_on_the_results": {"notes": ["The remaining notes are on the crystal's structure and ground state.", "The crystal's structure is within 0.1 Å of space group Cmc2_1.", "The crystal lies 8 meV per atom above another structure of this formula, one from the Materials Project in space group I4/m."]}, "run_times": {"this_property": ["r²SCAN+rVV10 single point with band energies, 6 runs (14 atoms, 24 k-points): from 18 s (bands at 47 k-points) to 81 s (bands at 320 k-points) on 16 vCPUs (AMD EPYC), summing to 5.4 min.", "r²SCAN+rVV10 single point with band energies (14 atoms, 24 k-points, bands at 1 k-point): 17 s on 4 vCPUs (AMD EPYC).", "BoltzTraP2, band interpolation and Boltzmann transport (14 atoms, 6 bands, 772 irreducible k-points): 31 s on 4 vCPUs (AMD EPYC).", "Together these used 89 vCPU-minutes."]}}